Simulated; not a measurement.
{"formula": "Sr9Bi3N2", "space_group": "P-3m1", "property": "Bader charges", "method": {"name": "r²SCAN+rVV10, with Bader's analysis of the density", "program": "our DFT code", "known_error": "In our tests on over 100 crystals, our DFT code's and VASP's mean charges of an element differed by 0.01 e in the median, and by about 0.3 e at most, in perchlorates, where our DFT code's match a calculation with all the electrons."}, "notes": ["Sites are numbered by element in the order of the structure's list, and are given only where an element's atoms differ by 0.05 e or more.", "A Bader charge is not an oxidation state: in a salt it's usually smaller, and in an alloy it also counts how the atoms share the space.", "Our own script averages the atoms' charges, and gives any maximum of the density on a bond between two like atoms of a non-metal or metalloid to those atoms.", "Electrons between the atoms, as in an electride, count as an atom's unless the density has a maximum there.", "The values leave out spin–orbit coupling."], "values": {"mean_charges_e": {"Sr": 1.26, "Bi": -2.16, "N": -2.01}, "charges_of_unlike_sites_e": {"Sr1": 1.33, "Sr2": 1.22}, "mean_basin_volumes_Å3": {"Sr": 22.3, "Bi": 61.1, "N": 20.5}, "electrons_outside_the_atoms_per_formula_unit": 0.81}, "structure": {"cell": {"a": 7.443, "c": 9.118}, "sites": [["Sr", "3e", 0.5, 0, 0], ["Sr", "6i", 0.1729, 0.8271, 0.3244], ["Bi", "1a", 0, 0, 0], ["Bi", "2d", "1/3", "2/3", 0.666], ["N", "2d", "1/3", "2/3", 0.1684]], "relaxed_in": "r²SCAN+rVV10", "starting_structure": "a calculated one from the Alexandria database"}, "ground_state": {"method": "r²SCAN+rVV10", "program": "our DFT code", "energy_above_hull_meV_per_atom": 46, "magnetic_order": "none"}, "notes_on_the_results": {"notes": ["The density has maxima away from the nuclei, whose 0.81 electrons per formula unit belong to no atom.", "The basins leave out 3% of the cell, where the density is under 0.001 electrons per bohr³ or belongs to no atom."]}, "run_times": {"this_property": ["Our DFT code, r²SCAN+rVV10 single point with Bader charges (14 atoms, 288 k-points): 13 s on 16 vCPUs (AMD EPYC)."]}}